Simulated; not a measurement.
{"formula": "BaCaAuN", "space_group": "Cmcm", "property": "relaxed structure and formation energy", "method": {"name": "r²SCAN", "program": "our DFT code", "known_error": "On compounds other than oxides and halides in our tests, it missed measured formation enthalpies by 0.06 eV per atom and volumes by 1.6% on average. Its competing phases and elements may have used any of our builds. Put on one zero, their energies agreed within 0.13 meV per atom in nine of ten, but about one magnetic run in fifty ended in another state."}, "notes": ["A learned potential took the relaxation's first steps, and DFT finished it. No distortion of lower symmetry was looked for, except any that an order of spins or orbitals brings, so the crystal may be unstable against one.", "The values with spin–orbit coupling rest on a further run, with no atom moved. All the others leave it out. In our tests on six compounds, our DFT code and VASP differed by 0.01 eV per atom on average in the coupling's effect on the formation energy.", "The hull is built from a list of measured and predicted phases of these elements, in the same method. Most of those were relaxed by a learned potential and then loosely by DFT, which in a few left the potential's cell as it was.", "In our tests the cohesive energies of 22 transition metals missed by 0.4 eV per atom on average, and a compound carries its elements' errors in proportion.", "The formation energy is relative to bcc Ba, fcc Ca, fcc Au and N₂ molecules.", "Our list of phases has no other structure of this formula, so none was compared.", "Its two gaps alone don't show whether spin–orbit coupling has inverted the bands."], "caution": "Some of these results are doubtful; see the notes after them.", "structure": {"cell": {"a": 3.842, "b": 19.836, "c": 4.98}, "sites": [["Ba", "4c", 0, 0.1056, 0.25], ["Ca", "4c", 0, 0.2778, 0.25], ["Au", "4c", 0, 0.4584, 0.25], ["N", "4c", 0, 0.7023, 0.25]], "relaxed_in": "r²SCAN", "before_relaxation": {"source": "a calculated one, made by putting other elements into a structure from the Materials Project or the Crystallography Open Database and relaxing it with the learned potential PET-OMat", "space_group": "Cmcm", "cell": {"a": 3.882, "b": 20.537, "c": 4.954}, "sites": [["Ba", "4c", 0, 0.1065, 0.25], ["Ca", "4c", 0, 0.2761, 0.25], ["Au", "4c", 0, 0.4617, 0.25], ["N", "4c", 0, 0.7024, 0.25]]}}, "values": {"formation_energy_eV_per_atom": -0.848, "energy_above_hull_meV_per_atom": 0, "cohesive_energy_eV_per_atom": 3.93, "band_gap_eV": 0.12, "gap_is_direct": true, "least_direct_gap_eV": 0.12, "density_g_per_cm3": 6.8, "volume_Å3_per_atom": 23.72, "magnetic_order": "none", "formation_energy_with_spin_orbit_eV_per_atom": -0.83, "band_gap_with_spin_orbit_eV": 0.17, "least_direct_gap_with_spin_orbit_eV": 0.17, "dimensions_of_bonding": 3, "is_polar": false, "nearest_neighbours_Å": {"Ca–N": 2.44, "Ba–N": 2.71, "Au–Au": 2.99}, "neighbours": {"Ba": "2 N at 2.71 Å (90° apart), 6 Au (4 at 3.39 and 2 at 3.50 Å) and 1 Ca at 3.42 Å", "Ca": "4 N (2 at 2.44 and 2 at 2.52 Å), 4 Ca at 3.33 Å, 1 Ba at 3.42 Å and 1 Au at 3.58 Å", "Au": "2 Au at 2.99 Å (113° apart), 6 Ba (4 at 3.39 and 2 at 3.50 Å) and 1 Ca at 3.58 Å", "N": "4 Ca (2 at 2.44 and 2 at 2.52 Å) and 2 Ba at 2.71 Å [NCa₄Ba₂ octahedron, angles 83 to 104°]"}, "shortest_distances_of_other_pairs_Å": {"Ba–Ba": 3.84}, "lowest_mixture_of_other_formulas": [{"formula": "Ca3N2", "space_group": "Ia-3", "share_of_atoms": 0.417, "formation_energy_eV_per_atom": -0.953, "structure_is_from": "the Materials Project"}, {"formula": "BaAu", "space_group": "Pnma", "share_of_atoms": 0.292, "formation_energy_eV_per_atom": -0.789, "structure_is_from": "the Materials Project"}, {"formula": "Ba3Au5", "space_group": "Cmcm", "share_of_atoms": 0.167, "formation_energy_eV_per_atom": -0.81, "structure_is_by_analogy": true}, {"formula": "BaN2", "space_group": "C2/c", "share_of_atoms": 0.125, "formation_energy_eV_per_atom": -0.68, "structure_is_from": "the Materials Project"}], "energy_above_that_mixture_meV_per_atom": -1}, "notes_on_the_results": {"notes": ["With a gap as narrow as this crystal's, r²SCAN can put the wrong valley lowest, as it does in Ge.", "Through its 4 N, Ca shares edges with 4 Ca, and corners with 4 Ca (Ca–N–Ca 104 to 162°). That count leaves out Ba and Au.", "No moments survive from a start with parallel spins.", "The band gap is direct, at a point near k = (0.5, 0, 0). Here k is in the reciprocal axes of the conventional cell.", "In r²SCAN, a gap as narrow as this crystal's is often half the real one, or less."]}, "run_times": {"relaxation_and_ground_state": ["Our DFT code, r²SCAN single point, 6 runs (8 atoms): from 6 s (60 k-points) to 15 s (240 k-points) on 4 vCPUs (AMD EPYC), summing to 66 s.", "Our DFT code, r²SCAN relaxation (8 atoms, 120 k-points, 6 steps): 24 s on 4 vCPUs (AMD EPYC).", "Our DFT code, r²SCAN single point with band energies (8 atoms, 189 k-points, bands at 126 k-points): 8 s on 16 vCPUs (AMD EPYC).", "Our DFT code, r²SCAN single point with band energies, 2 runs (8 atoms, 189 k-points): 11 s (bands at 9 k-points) and 14 s (bands at 10 k-points) on 4 vCPUs (AMD EPYC).", "Our DFT code, r²SCAN+SOC single point with band energies, 2 runs (8 atoms, 60 k-points): 7 s (bands at 12 k-points) and 8 s (with a search for the band edges over many further k-points) on 16 vCPUs (AMD EPYC).", "Together these used 14 vCPU-minutes."]}}